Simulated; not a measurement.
{"material": "HfO2 with Sr on 3.12% of the cation sites and compensating vacancies on 1.56% of the O sites, as a (001) film at -2% biaxial strain", "wanted": "its permittivity, stiffness and piezoelectric constants", "series": ["Fluorite oxides with 1 Sr on cation sites and 1 anion vacancy, in a cell of 32 formula units, as a (001) film at -2% strain: the host changes", "HfO2 with 1 Sr on cation sites and 1 anion vacancy, in a cell of 32 formula units, as a (001) film: the strain changes", "HfO2 with 1 X on cation sites and 1 anion vacancy, in a cell of 32 formula units, as a (001) film at -2% strain: the element X changes", "HfO2 with n Sr on cation sites and n anion vacancies, in a cell of 32 formula units, as a (001) film at -2% strain: the number n changes"], "method": "Plane-wave PAW DFT in our DFT code, at 0 K, in a neutral periodic cell of 32 formula units, Hf31SrO63, with a smooth cutoff centred at 570 eV (510 in HSE06). Structures were searched with the learned potential PET-MAD, and relaxed on the forces of r²SCAN+rVV10. The cations are in one fixed quasi-random arrangement. Vacancies and guest anions are on the lowest sites that a search of each stress-free phase found. The search for the tetragonal phase leans against forms in which Hf and Zr lose their eighth bond, so such a form can lie lower. The film is a bulk cell with no surfaces, whose plane is held at this strain from the same composition's stress-free polar phase (positive is tensile). It can stretch and shear out of that plane. The other phases are clamped to that plane, each in the lowest of the orientations that fit it best. One that wasn't found may last in an orientation that fits less well. Values in r²SCAN, PBEsol and LDA are each relaxed again in that functional, on its own lattice. Gaps are between the last filled and the first empty level on four k-points that include Γ, after a search for lower electronic states, and HSE06's are on the r²SCAN+rVV10 structures. Optical permittivities and Born charges are by perturbation theory, on k-points that our DFT code refines. The ions' harmonic response, the stiffness and the Berry phases are by finite differences on the k-point (¼, ¼, ¼).", "definitions": "Permittivities are relative and at fixed strain, stiffnesses are at fixed field, and piezoelectric constants are the proper ones. All are those of one domain, with no part from moving walls, hopping defects or a change of phase. Axes 1, 2 and 3 are x, y and z, which lie along or near each cell's a, b and c. In the polar phase a is the long axis, and c points along the polarisation as counted from the fluorite structure. The tetragonal phase has a cell like the fluorite's, and its fourfold axis is that of its largest shift, which is usually a. d33f is along the normal of the film, with the plane across it clamped. A mean is a third of the trace. Stiffnesses are the slopes of the stress in the strained state, and C13 is that of σ3. The effective polar frequency is that at which one vibration with all the Born charges' strength would give the ions' part of the permittivity. The shifts are means along axis 3, for a field or a strain along it, and linearity is tested only there. Coordinations are Hoppe's effective ones.", "known_errors": ["Mean errors of r²SCAN+rVV10 against measurements at room temperature, with marks that were set beforehand: monoclinic and polar fluorites' static permittivity, 17% on 4 values (mark 25%); bulk yttria-stabilised zirconia's static permittivity, 21% on 4 values (mark 20%) and 44% on 1 change with doping, which misses; doped tetragonal and cubic films' static permittivity, 41% on 6 values (mark 25%), which misses; yttria-stabilised zirconia's optical permittivity, 9% on 1 value (mark 10%).", "For HfO2 and its alloys alone, the sizes were off by these amounts: static permittivity −31 to +145% (8 values).", "For ZrO2 and its alloys alone, the sizes were off by these amounts: static permittivity −11 to +27% (6 values); optical permittivity +9% (1 value).", "Laboratories differ by up to about half on these permittivities. Stiffnesses, piezoelectric constants, strained films and uncompensated vacancies weren't checked against measurements.", "Against denser k-meshes, in one or two doped cells, the semilocal permittivities, stiffnesses and e33 moved by 0.2% at most, and the shears' e by under 2%, but the one k-point splits tetragonal HfO2's two equal principal values by up to 6%.", "In 16 polar cells VASP, along our DFT code's patterns of shifts, differed on average by 2.9% in the ions' part of ε33, 3.7% in e33 and 0.6% in C33.", "In 3 doped hafnias, the standard deviation between two or three quasi-random arrangements was 0 to 2% in the monoclinic phase's mean static permittivity, 1 to 5% in the polar one's, 18 to 39% in the tetragonal one's and 7 to 43% in e33.", "In 5 doped zirconias, the standard deviation between two or three quasi-random arrangements was 0 to 1% in the monoclinic phase's mean static permittivity, 1 to 10% in the polar one's, 2 to 7% in the tetragonal one's and 3 to 32% in e33."], "doubts": ["Some of these results are doubtful; see the notes after them."], "phases": {"polar orthorhombic (Pca2₁)": {"mean_static_permittivity": {"r²SCAN+rVV10": 19.6, "r²SCAN": 20.1, "PBEsol": 20.8, "LDA": 20.0}, "static_permittivity_normal_to_the_film": {"r²SCAN+rVV10": 21.2, "r²SCAN": 21.6, "PBEsol": 22.1, "LDA": 21.1}, "static_permittivity_11_22_33": {"r²SCAN+rVV10": [17.6, 20.1, 21.2], "r²SCAN": [18.0, 20.7, 21.6], "PBEsol": [18.7, 21.8, 22.1], "LDA": [17.9, 20.9, 21.1]}, "mean_optical_permittivity": {"r²SCAN+rVV10": 4.7, "r²SCAN": 4.67, "PBEsol": 5.1, "LDA": 5.12}, "e33_C_per_m2": {"r²SCAN+rVV10": -0.89, "r²SCAN": -0.69, "PBEsol": -0.8, "LDA": -1.01}, "e31_C_per_m2": {"r²SCAN+rVV10": -0.83, "r²SCAN": -0.94, "PBEsol": -0.79, "LDA": -0.67}, "e32_C_per_m2": {"r²SCAN+rVV10": -1.6, "r²SCAN": -1.53, "PBEsol": -1.52, "LDA": -1.55}, "e15_C_per_m2": {"r²SCAN+rVV10": -0.05, "r²SCAN": -0.08, "PBEsol": -0.03, "LDA": 0.01}, "e24_C_per_m2": {"r²SCAN+rVV10": 0.68, "r²SCAN": 0.68, "PBEsol": 0.72, "LDA": 0.75}, "d33f_pm_per_V": {"r²SCAN+rVV10": -2.14, "r²SCAN": -1.67, "PBEsol": -2.01, "LDA": -2.44}, "C11_C22_C33_GPa": {"r²SCAN+rVV10": [455, 393, 416], "r²SCAN": [443, 396, 418], "PBEsol": [433, 377, 400], "LDA": [462, 393, 416]}, "C23_C13_C12_GPa": {"r²SCAN+rVV10": [145, 142, 196], "r²SCAN": [145, 137, 189], "PBEsol": [141, 140, 189], "LDA": [149, 154, 206]}, "C44_C55_C66_GPa": {"r²SCAN+rVV10": [99, 102, 143], "r²SCAN": [98, 97, 140], "PBEsol": [91, 94, 135], "LDA": [96, 102, 143]}, "gap_eV": {"r²SCAN+rVV10": 4.26, "r²SCAN": 4.31, "PBEsol": 3.76, "LDA": 3.7, "HSE06": 5.39}, "lattice_constants_A": {"r²SCAN+rVV10": [5.138, 4.922, 5.135], "r²SCAN": [5.154, 4.935, 5.149], "PBEsol": [5.135, 4.922, 5.135], "LDA": [5.089, 4.882, 5.093]}, "what_explains_them_in_r²SCAN+rVV10": {"angles_deg": [90.0, 90.1, 90.0], "volume_per_cation_site_A3": 32.46, "density_g_per_cm3": 10.596, "by_element": {"Sr": {"coordination": 6.2, "bond_A": 2.419, "bader_charge_e": 1.58, "mean_born_charge_e": 2.68, "shift_against_O_pm_per_MV_per_cm": 0.73, "shift_against_O_pm_per_percent_of_strain": -2.01}, "Hf": {"coordination": 6.7, "bond_A": 2.113, "bader_charge_e": 2.72, "mean_born_charge_e": 5.18, "shift_against_O_pm_per_MV_per_cm": 0.67, "shift_against_O_pm_per_percent_of_strain": -0.77}, "O": {"coordination": 3.4, "bond_A": 2.113, "bader_charge_e": -1.36, "mean_born_charge_e": -2.59}}, "mean_stress_in_the_plane_GPa": -9.9, "anions'_mean_polar_shift_A": 0.297, "vacancies'_and_guest_anions'_sites": [{"what": "anion vacancy", "bonded_sites": ["Hf", "Hf", "Sr"], "nearest_dopant_A": 2.0}], "effective_polar_frequency_per_cm": 324, "ions'_part_of_the_permittivity_33": {"linear": 16.6, "between fields of ±1 MV/cm": 16.6}, "with_the_ions_clamped": {"e33_C_per_m2": 0.61, "C33_GPa": 458}, "ions'_part_of_e33_C_per_m2": {"linear": -1.5, "between strains of ±0.5%": -1.5}}}, "tetragonal (P4₂/nmc)": {"orientation": "It has its fourfold axis in the film's plane.", "mean_static_permittivity": {"r²SCAN+rVV10": 30.4, "r²SCAN": 28.5, "PBEsol": 32.4, "LDA": 32.3}, "static_permittivity_normal_to_the_film": {"r²SCAN+rVV10": 40.0, "r²SCAN": 34.8, "PBEsol": 41.0, "LDA": 41.7}, "static_permittivity's_principal_values": {"r²SCAN+rVV10": [23.2, 26.6, 41.5], "r²SCAN": [22.3, 25.7, 37.6], "PBEsol": [25.1, 29.0, 43.1], "LDA": [20.7, 32.9, 43.1]}, "mean_optical_permittivity": {"r²SCAN+rVV10": 4.7, "r²SCAN": 4.67, "PBEsol": 5.1, "LDA": 5.13}, "gap_eV": {"r²SCAN+rVV10": 4.82, "r²SCAN": 4.83, "PBEsol": 4.25, "LDA": 4.17, "HSE06": 5.99}, "lattice_constants_A": {"r²SCAN+rVV10": [5.138, 4.922, 5.148], "r²SCAN": [5.154, 4.935, 5.162], "PBEsol": [5.135, 4.922, 5.146], "LDA": [5.089, 4.882, 5.095]}, "share_of_Hf_and_Zr_with_eight_bonds_of_those_that_vacancies_allow": {"r²SCAN+rVV10": 0.33, "r²SCAN": 0.29, "PBEsol": 0.33, "LDA": 0.52}, "what_explains_them_in_r²SCAN+rVV10": {"angles_deg": [91.2, 90.1, 90.0], "volume_per_cation_site_A3": 32.54, "density_g_per_cm3": 10.57, "by_element": {"Sr": {"coordination": 7.9, "bond_A": 2.509, "bader_charge_e": 1.6, "mean_born_charge_e": 2.61, "shift_against_O_pm_per_MV_per_cm": 6.82}, "Hf": {"coordination": 6.7, "bond_A": 2.117, "bader_charge_e": 2.73, "mean_born_charge_e": 5.21, "shift_against_O_pm_per_MV_per_cm": 13.43}, "O": {"coordination": 3.4, "bond_A": 2.121, "bader_charge_e": -1.37, "mean_born_charge_e": -2.6}}, "mean_stress_in_the_plane_GPa": -9.5, "anions'_mean_tetragonal_shift_along_a_b_c_A": [0.23, 0.0, 0.01], "vacancies'_and_guest_anions'_sites": [{"what": "anion vacancy", "bonded_sites": ["Hf", "Hf", "Hf", "Sr"], "nearest_dopant_A": 2.0}], "effective_polar_frequency_per_cm": 247, "ions'_part_of_the_permittivity_33": {"linear": 35.2, "between fields of ±1 MV/cm": 330.9}}}, "monoclinic (P2₁/c)": {"orientation": "It has its long axis (when stress-free) along the film's normal and its twofold axis in the film's plane.", "mean_static_permittivity": {"r²SCAN+rVV10": 16.7, "r²SCAN": 17.0, "PBEsol": 17.5, "LDA": 16.8}, "static_permittivity_normal_to_the_film": {"r²SCAN+rVV10": 14.6, "r²SCAN": 14.9, "PBEsol": 15.2, "LDA": 14.5}, "static_permittivity's_principal_values": {"r²SCAN+rVV10": [14.2, 17.6, 18.2], "r²SCAN": [14.4, 18.1, 18.5], "PBEsol": [14.8, 18.5, 19.3], "LDA": [14.2, 17.7, 18.5]}, "mean_optical_permittivity": {"r²SCAN+rVV10": 4.57, "r²SCAN": 4.54, "PBEsol": 4.94, "LDA": 4.98}, "gap_eV": {"r²SCAN+rVV10": 4.4, "r²SCAN": 4.47, "PBEsol": 3.88, "LDA": 3.81, "HSE06": 5.5}, "lattice_constants_A": {"r²SCAN+rVV10": [5.138, 4.922, 5.342], "r²SCAN": [5.154, 4.935, 5.372], "PBEsol": [5.135, 4.922, 5.357], "LDA": [5.089, 4.882, 5.303]}, "what_explains_them_in_r²SCAN+rVV10": {"angles_deg": [97.9, 90.0, 90.0], "volume_per_cation_site_A3": 33.46, "density_g_per_cm3": 10.281, "by_element": {"Sr": {"coordination": 5.5, "bond_A": 2.378, "bader_charge_e": 1.59, "mean_born_charge_e": 2.7, "shift_against_O_pm_per_MV_per_cm": 0.57}, "Hf": {"coordination": 6.6, "bond_A": 2.105, "bader_charge_e": 2.71, "mean_born_charge_e": 5.12, "shift_against_O_pm_per_MV_per_cm": 0.41}, "O": {"coordination": 3.3, "bond_A": 2.107, "bader_charge_e": -1.36, "mean_born_charge_e": -2.56}}, "mean_stress_in_the_plane_GPa": -9.7, "vacancies'_and_guest_anions'_sites": [{"what": "anion vacancy", "bonded_sites": ["Hf", "Hf", "Sr"], "nearest_dopant_A": 2.0}], "effective_polar_frequency_per_cm": 357, "ions'_part_of_the_permittivity_33": {"linear": 10.2, "between fields of ±1 MV/cm": 10.2}}}}, "changes": {"from": "HfO2 with Sr on 3.12% of the cation sites and compensating vacancies on 1.56% of the O sites, as a (001) film at 0% biaxial strain", "the polar phase's static permittivity normal to the film": {"r²SCAN+rVV10": -0.8, "r²SCAN": -1.1, "PBEsol": -0.8, "LDA": -0.5, "methods_agree_on_the_sign": "yes"}, "the polar phase's e33, in C/m²": {"r²SCAN+rVV10": 0.5, "r²SCAN": 0.58, "PBEsol": 0.52, "LDA": 0.45, "methods_agree_on_the_sign": "yes"}, "the polar phase's d33 with its plane clamped, in pm/V": {"r²SCAN+rVV10": 1.45, "r²SCAN": 1.58, "PBEsol": 1.54, "LDA": 1.38, "methods_agree_on_the_sign": "yes"}, "the monoclinic phase's static permittivity normal to the film, with its long axis (when stress-free) along the film's normal and its twofold axis in the film's plane": {"r²SCAN+rVV10": -0.3, "r²SCAN": -0.4, "PBEsol": -0.4, "LDA": -0.2, "methods_agree_on_the_sign": "too close to tell"}}, "r²SCAN+rVV10_structure_of_the_polar_phase": {"cell_A": [[10.277, 0.0, 0.0], [0.0, 9.844, 0.0], [-0.02, 0.002, 10.269]], "fractional_positions": {"Sr": "0.0010 0.0185 0.0004", "Hf": "0.9805 0.9887 0.5028; 0.0137 0.7600 0.7538; 0.0144 0.7589 0.2507; 0.9832 0.4829 0.9983; 0.9809 0.4935 0.5026; 0.0162 0.2604 0.7423; 0.0107 0.2664 0.2688; 0.7667 0.9865 0.7483; 0.7664 0.9879 0.2490; 0.7384 0.7628 0.0014; 0.7320 0.7596 0.5003; 0.7659 0.4884 0.7511; 0.7652 0.4912 0.2480; 0.7286 0.2562 0.0005; 0.7284 0.2569 0.4990; 0.4809 0.9867 0.0005; 0.4807 0.9873 0.5006; 0.5176 0.7586 0.7509; 0.5164 0.7597 0.2503; 0.4886 0.4941 0.9987; 0.4822 0.4903 0.4979; 0.5181 0.2572 0.7475; 0.5151 0.2577 0.2497; 0.2642 0.9843 0.7530; 0.2634 0.9859 0.2540; 0.2315 0.7563 0.0007; 0.2301 0.7587 0.5013; 0.2669 0.4926 0.7462; 0.2649 0.4907 0.2454; 0.2522 0.2637 0.9881; 0.2352 0.2577 0.4970", "O": "0.8673 0.8507 0.8718; 0.8776 0.8482 0.6244; 0.8696 0.8520 0.3783; 0.8729 0.8409 0.1323; 0.9352 0.5814 0.8190; 0.8126 0.5868 0.5689; 0.9333 0.5844 0.3192; 0.8136 0.5802 0.0626; 0.8715 0.3417 0.8760; 0.8775 0.3520 0.6242; 0.8656 0.3533 0.3787; 0.8850 0.3456 0.1275; 0.9344 0.0848 0.7776; 0.8067 0.0808 0.5527; 0.9391 0.0839 0.3072; 0.8011 0.0924 0.0759; 0.6174 0.8968 0.8776; 0.6275 0.8962 0.6252; 0.6173 0.8958 0.3757; 0.6272 0.8985 0.1258; 0.6848 0.6608 0.8158; 0.5624 0.6619 0.5657; 0.6838 0.6605 0.3176; 0.5665 0.6629 0.0690; 0.6198 0.3968 0.8730; 0.6289 0.3966 0.6242; 0.6171 0.3968 0.3737; 0.6316 0.3947 0.1246; 0.6823 0.1587 0.8177; 0.5610 0.1604 0.5681; 0.6822 0.1618 0.3170; 0.5514 0.1642 0.0640; 0.3712 0.8492 0.8767; 0.3778 0.8512 0.6273; 0.3684 0.8493 0.3770; 0.3812 0.8528 0.1256; 0.4352 0.5880 0.8172; 0.3143 0.5869 0.5667; 0.4320 0.5852 0.3131; 0.3139 0.5814 0.0644; 0.3748 0.3557 0.8685; 0.3809 0.3507 0.6214; 0.3665 0.3525 0.3703; 0.3847 0.3547 0.1214; 0.4264 0.0916 0.8230; 0.3113 0.0861 0.5697; 0.4322 0.0865 0.3187; 0.2915 0.0838 0.0676; 0.1277 0.8845 0.8704; 0.1265 0.8980 0.6256; 0.1177 0.8963 0.3787; 0.1376 0.8797 0.1346; 0.1817 0.6547 0.8197; 0.0638 0.6613 0.5713; 0.1843 0.6582 0.3228; 0.0699 0.6440 0.0777; 0.1242 0.3940 0.8748; 0.1315 0.3957 0.6234; 0.1190 0.4017 0.3758; 0.1279 0.3555 0.1200; 0.1732 0.1529 0.8312; 0.0611 0.1686 0.5537; 0.1818 0.1612 0.3143"}}, "notes_on_the_results": {"doubts": ["In every method the tetragonal cell has distorted with the cell's own period, and only 29 to 52% of the Hf and Zr that could have eight bonds keep them. That can halve its permittivity.", "The tetragonal phase's ions don't respond linearly to fields of ±1 MV/cm in r²SCAN+rVV10, so its linear values may hold only for much smaller ones."]}, "run_times": ["one phase's search with PET-MAD, and its r²SCAN+rVV10 relaxations in our DFT code, 6 runs (95 atoms): 542 to 3,605 s each on 4 vCPUs (AMD EPYC).", "one phase's r²SCAN+rVV10 relaxations in our DFT code as a clamped film, with starts and steps from PET-MAD, 3 runs (95 atoms): 306 to 736 s each on 8 vCPUs (Intel Xeon).", "r²SCAN+rVV10 relaxations and responses to fields and strains, for 3 phases, in our DFT code (95 atoms): 8,290 s on 16 vCPUs (AMD EPYC 9755).", "the phases relaxed again in r²SCAN, in our DFT code, with steps from PET-MAD (95 atoms): 347 s on 8 vCPUs (Intel Xeon).", "r²SCAN relaxations and responses to fields and strains, for 3 phases, in our DFT code (95 atoms): 5,686 s on 8 vCPUs (Intel Xeon).", "the phases relaxed again in PBEsol, in our DFT code, with steps from PET-MAD (95 atoms): 205 s on 8 vCPUs (AMD EPYC).", "PBEsol relaxations and responses to fields and strains, for 3 phases, in our DFT code (95 atoms): 2,478 s on 8 vCPUs (AMD EPYC).", "the phases relaxed again in LDA, in our DFT code, with steps from PET-MAD (95 atoms): 294 s on 8 vCPUs (AMD EPYC).", "LDA relaxations and responses to fields and strains, for 3 phases, in our DFT code (95 atoms): 2,591 s on 8 vCPUs (AMD EPYC).", "HSE06 single points in our DFT code, with a search for lower electronic states (95 atoms): 1,303 s on 16 vCPUs (Intel Xeon)."]}